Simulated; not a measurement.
{"formula": "CaMoO4", "space_group": "I4_1/a", "property": "the elastic constants, and the bulk, shear and Young's moduli, in a hybrid", "method": {"name": "small strains in a hybrid, starting from the crystal as relaxed in r²SCANh", "program": "dft", "run_in": "r²SCANh", "as_run": ["The DFT code strained the relaxed crystal in r²SCANh. Its stresses are corrected for a coarse k-mesh by runs of r²SCAN."], "in_general": "The crystal is strained slightly along each independent direction, in the hybrid that relaxed it and its own magnetic order. Each cell's atoms are relaxed on a coarse k-mesh, and r²SCAN's change of stress on a fine one corrects for that, except in a magnetic or correlated insulator, or where a strain nearly closes r²SCAN's gap. The moduli are Hill's means at 0 K. The DFT code relaxes the crystal and each strained cell's atoms, and gives the stresses. Our own scripts combine them and fit the constants."}, "notes": ["The DFT code strained the relaxed crystal in r²SCANh. Its stresses are corrected for a coarse k-mesh by runs of r²SCAN."], "values": {"bulk_modulus_in_GPa": 86, "shear_modulus_in_GPa": 42, "Young's_modulus_in_GPa": 108}, "structure": {"origin_choice": 2, "cell": {"a": 5.215, "c": 11.366}, "sites": [["Ca", "4a", 0, 0.25, 0.125], ["Mo", "4b", 0, 0.25, 0.625], ["O", "16f", 0.1497, 0.0078, 0.7095]], "relaxed_in": "r²SCANh", "starting_structure": "a measured one from the Crystallography Open Database"}, "notes_on_the_results": {"notes": ["Elastic constants in GPa (atoms relaxed under strains of about 1%, x along a and y in the plane of a and b): C₁₁ = 155, C₁₂ = 66.2, C₁₃ = 50.4, C₃₃ = 134, C₄₄ = 37.9, C₆₆ = 47.6, C₁₆ = −15.2.", "A polycrystal, by Hill's mean: bulk modulus 85.9 GPa, shear modulus 41.9 GPa, Young's modulus 108 GPa, Poisson's ratio 0.29.", "Held at the hybrid's lattice and not its own, and with its atoms relaxed, r²SCAN gives a bulk modulus of 87.2 GPa and a shear modulus of 41.4 GPa."]}, "run_times": {"this_calculation": ["r²SCAN relaxation in a fixed cell for the elastic constants (12 atoms, 128 k-points, 5 steps): 23 s on 4 vCPUs (AMD EPYC).", "r²SCAN relaxation in a fixed cell for the elastic constants, 4 runs (12 atoms, 128 k-points): from 13 s (5 steps) to 46 s (6 steps) on 16 vCPUs, summing to 98 s.", "r²SCANh relaxation in a fixed cell for the elastic constants, 4 runs (12 atoms, 3×3×3 k-mesh): from 37 s (3 steps) to 70 s (4 steps) on 16 vCPUs (AMD EPYC), summing to 3.7 min.", "r²SCAN single point for the elastic constants, 8 runs (12 atoms): from 2 s (3×3×3 k-mesh) to 8 s (128 k-points) on 4 vCPUs (AMD EPYC), summing to 37 s.", "Together these used 90 vCPU-minutes."]}}